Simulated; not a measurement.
{"formula": "Re2P", "space_group": "Pnma", "property": "relaxed structure and formation energy", "method": {"name": "r²SCAN", "program": "our DFT code", "known_error": "On compounds other than oxides and halides in our tests, it missed measured formation enthalpies by 0.06 eV per atom and volumes by 1.6% on average. Its competing phases and elements may have used any of our builds. Put on one zero, their energies agreed within 0.13 meV per atom in nine of ten, but about one magnetic run in fifty ended in another state."}, "notes": ["A learned potential took the relaxation's first steps, and DFT finished it. No distortion of lower symmetry was looked for, except any that an order of spins or orbitals brings, so the crystal may be unstable against one.", "The values with spin–orbit coupling rest on a further run, with no atom moved. All the others leave it out. In our tests on six compounds, our DFT code and VASP differed by 0.01 eV per atom on average in the coupling's effect on the formation energy.", "The hull is built from a list of measured and predicted phases of these elements, in the same method. Most of those were relaxed by a learned potential and then loosely by DFT, which in a few left the potential's cell as it was.", "In our tests the cohesive energies of 22 transition metals missed by 0.4 eV per atom on average, and a compound carries its elements' errors in proportion.", "The states at the Fermi level are averaged over about 0.1 eV.", "A label such as Re1 counts that element's sites, in the structure's order.", "The formation energy is relative to hcp Re and black P (measured enthalpies usually start from red P or else from white P, which lies higher).", "Our list of phases has no other structure of this formula, so none was compared."], "structure": {"cell": {"a": 5.528, "b": 2.946, "c": 10.054}, "sites": [["Re", "4c", 0.1465, 0.25, 0.2131], ["Re", "4c", 0.1749, 0.25, 0.9354], ["P", "4c", 0.0987, 0.25, 0.602]], "relaxed_in": "r²SCAN", "before_relaxation": {"source": "a measured one from the Crystallography Open Database", "space_group": "Pnma", "cell": {"a": 5.54, "b": 2.939, "c": 10.04}, "sites": [["Re", "4c", 0.148, 0.25, 0.215], ["Re", "4c", 0.1705, 0.25, 0.9345], ["P", "4c", 0.105, 0.25, 0.61]]}}, "values": {"formation_energy_eV_per_atom": -0.308, "energy_above_hull_meV_per_atom": 0, "cohesive_energy_eV_per_atom": 6.46, "band_gap_eV": 0.0, "states_at_fermi_level_per_eV_per_atom": 0.42, "unenhanced_sommerfeld_coefficient_mJ_per_K2_per_mol_of_atoms": 0.99, "density_g_per_cm3": 16.37, "volume_Å3_per_atom": 13.64, "magnetic_order": "none", "formation_energy_with_spin_orbit_eV_per_atom": -0.27, "band_gap_with_spin_orbit_eV": 0.0, "states_at_fermi_level_with_spin_orbit_per_eV_per_atom": 0.44, "dimensions_of_bonding": 3, "is_polar": false, "nearest_neighbours_Å": {"Re–P": 2.32}, "neighbours": {"Re1": "4 P (2 at 2.32 and 2 at 2.73 Å, the nearest two 79° apart) and 9 Re at 2.75 to 2.95 Å", "Re2": "3 P (1 at 2.37 and 2 at 2.56 Å) and 9 Re at 2.75 to 2.95 Å [1 more P at 3.21 Å]", "P": "7 Re at 2.32 to 2.73 Å and 2 P at 2.75 Å"}, "lowest_mixture_of_other_formulas": [{"formula": "Re3P4", "space_group": "C2/m", "share_of_atoms": 0.583, "formation_energy_eV_per_atom": -0.434, "structure_is_from": "the Materials Project"}, {"formula": "Re", "share_of_atoms": 0.417}], "energy_above_that_mixture_meV_per_atom": -54}, "measured": ["Measured at an unlisted temperature: a = 5.540 Å, b = 2.939 Å and c = 10.040 Å (Wyckoff, Crystal Structures, volume 1, 1963; COD 9009204). The relaxed volume is 0.2% larger. In the measured cell, the relaxed fractional coordinates put every atom within 0.09 Å of its measured place.", "Measured: density 16.4 g/cm³ (C23 type, X-ray density, X-ray powder diffraction).", "Measured: volume 13.62 Å³/atom (diffraction)."], "notes_on_the_results": {"notes": ["Through its 4 P, Re1 shares edges with 6 Re, and corners with 12 Re (Re–P–Re 68 to 177°). Through its 3 P, Re2 shares edges with 4 Re, and corners with 10 Re (Re–P–Re 68 to 177°).", "The relaxed crystal is itself among the listed phases, one from the Materials Project, and the Materials Project or the COD lists a sample in its space group.", "No lower state came from starting with parallel spins."]}, "run_times": {"relaxation_and_ground_state": ["Our DFT code, r²SCAN single point, 5 runs (12 atoms): from 10 s (210 k-points, light settings) to 19 s (210 k-points, spin-polarised, light settings) on 4 vCPUs (AMD EPYC), summing to 74 s.", "Our DFT code, r²SCAN relaxation (12 atoms, 240 k-points, 7 steps): 9 s on 16 vCPUs (AMD EPYC).", "Our DFT code, r²SCAN single point with band energies (12 atoms, 270 k-points, bands at 255 k-points): 12 s on 16 vCPUs (AMD EPYC).", "Our DFT code, r²SCAN single point with density of states (12 atoms, 150 k-points, 1,200-point k-mesh for the density of states): 10 s on 16 vCPUs (AMD EPYC).", "Our DFT code, r²SCAN+SOC single point with density of states (12 atoms, 150 k-points, 1,200-point k-mesh for the density of states): 40 s on 16 vCPUs (AMD EPYC).", "Together these used 24 vCPU-minutes."]}}